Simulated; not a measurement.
{"formula": "C7H8N2O", "space_group": "P2_1", "property": "effective masses", "method": {"name": "r²SCAN+rVV10 without spin–orbit coupling or phonons, as the bare bands' conductivity masses, averaged over each edge's carriers at 300 K", "program": "The DFT code and BoltzTraP2 26.3.1"}, "notes": ["A carrier's mass is the harmonic mean over directions.", "The distance to the next band is the least at one k-point, among the states within 0.1 eV of the edge.", "Values are capped at 50 mₑ. A heavier mass is only rough, and the interpolation's noise can make it far too light.", "Coordinates of k are in the reciprocal axes of the conventional cell.", "The remaining notes are on the crystal's structure and ground state.", "In a crystal of molecules, the gap in r²SCAN+rVV10 was typically 35 to 45% narrower than by G₀W₀ in our tests."], "caution": "Some of these results are doubtful; see the notes after them.", "values": {"electron_mass_mₑ": 2.7, "electron_masses_by_direction_mₑ": {"at 4° from a": 1.2, "at 4° from the normal to the ab plane": 6.3, "along b": 13}, "electron_density_of_states_mass_mₑ": 3.6, "effective_density_of_conduction_states_at_300_K_per_cm3": 1.7e+20, "conduction_bottom_at": "Γ", "distance_to_the_next_conduction_band_eV": 0.12, "hole_mass_mₑ": 3.6, "hole_masses_by_direction_mₑ": {"along b": 2.4, "along a": 2.5, "normal to the ab plane": "over 50"}, "hole_density_of_states_mass_mₑ": 5.6, "effective_density_of_valence_states_at_300_K_per_cm3": 3.3e+20, "valence_top_at": "zone-boundary point k = (0.5, 0.5, −0.5)", "distance_to_the_next_valence_band_eV": 0.0}, "structure": {"cell": {"a": 4.595, "b": 5.164, "c": 13.607, "beta": 95.19}, "sites": [["C", "2a", 0.0246, 0.0065, 0.1995], ["C", "2a", 0.0568, 0.3414, 0.7273], ["C", "2a", 0.1189, 0.5, 0.895], ["C", "2a", 0.21, 0.8656, 0.6078], ["C", "2a", 0.2835, 0.1646, 0.7487], ["C", "2a", 0.346, 0.3248, 0.9159], ["C", "2a", 0.427, 0.157, 0.8435], ["H", "2a", 0.0514, 0.8526, 0.3466], ["H", "2a", 0.0537, 0.6298, 0.9517], ["H", "2a", 0.2027, 0.1411, 0.2169], ["H", "2a", 0.2331, 0.5988, 0.4986], ["H", "2a", 0.3976, 0.4703, 0.3222], ["H", "2a", 0.3939, 0.5219, 0.1406], ["H", "2a", 0.428, 0.2039, 0.4455], ["H", "2a", 0.4621, 0.318, 0.9888], ["O", "2a", 0.0629, 0.3787, 0.3984], ["N", "2a", 0.3513, 0.7178, 0.5463], ["N", "2a", 0.3833, 0.001, 0.6764]], "relaxed_in": "r²SCAN+rVV10", "starting_structure": "a measured one from the Crystallography Open Database"}, "ground_state": {"method": "r²SCAN+rVV10", "program": "dft", "energy_above_hull_meV_per_atom": 128, "magnetic_order": "none"}, "notes_on_the_results": {"notes": ["Holes, whose edge lies at the zone-boundary point k = (0.5, 0.5, −0.5): 2.43 mₑ along b, 2.47 along a and 150 normal to the ab plane, with a harmonic mean of 3.64. Their density-of-states mass, with all bands and valleys, is 5.56 mₑ. Two bands meet at the edge, to within 5 meV.", "The remaining notes are on the crystal's structure and ground state.", "Its volume ends 6% smaller than in the measured structure from which it began. The calculation leaves out thermal and zero-point expansion."], "on_the_method": {"known_error": "We have no test on crystals of molecules or on bands as narrow as its holes', whose masses depend strongly on the functional, and whose real carriers often hop as small polarons."}}, "run_times": {"this_property": ["r²SCAN+rVV10 single point with band energies, 6 runs (36 atoms, 36 k-points): from 7 s (bands at 1 k-point) to 51 s (bands at 320 k-points) on 16 vCPUs (AMD EPYC), summing to 3.2 min.", "BoltzTraP2, band interpolation and Boltzmann transport (36 atoms, 5 bands, 561 irreducible k-points): 6 s on 4 vCPUs (AMD EPYC).", "Together these used 52 vCPU-minutes."]}}